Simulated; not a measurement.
{"formula": "K4Mg3F10", "space_group": "I4/mmm", "property": "band gap", "method": {"name": "HSE06, without phonons or spin–orbit coupling, but for the values that name the coupling", "program": "dft"}, "notes": ["Coordinates of k are in the reciprocal axes of the conventional cell."], "values": {"band_gap_eV": 9.08, "gap_type": "indirect", "valence_top_at": "zone-boundary point k = (0.5, 0.5, 0)", "conduction_bottom_at": "Γ", "least_direct_gap_eV": 9.28, "least_direct_gap_at": "Γ", "band_gap_with_spin_orbit_eV": 9.08}, "structure": {"cell": {"a": 3.974, "c": 29.021}, "sites": [["K", "4e", 0, 0, 0.2965], ["K", "4e", 0, 0, 0.4316], ["Mg", "2a", 0, 0, 0], ["Mg", "4e", 0, 0, 0.1376], ["F", "4c", 0, 0.5, 0], ["F", "4e", 0, 0, 0.0687], ["F", "4e", 0, 0, 0.2061], ["F", "8g", 0, 0.5, 0.137]], "relaxed_in": "r²SCAN", "starting_structure": "a calculated one from the Alexandria database"}, "ground_state": {"method": "r²SCAN", "program": "dft", "energy_above_hull_meV_per_atom": 0, "band_gap_eV": 7.74, "magnetic_order": "none"}, "notes_on_the_results": {"notes": ["Spin–orbit coupling doesn't change the gap in r²SCAN on this structure, and so is taken not to change HSE06's."], "on_the_method": {"known_error": "In our tests on 19 halides to which it gave over 6 eV, HSE06 was 2 eV narrower than the measured gap on average."}}, "run_times": {"this_property": ["HSE06 single point with band energies (17 atoms, 25 k-points, bands at 4 k-points): 7 s on 16 vCPUs (AMD EPYC).", "r²SCAN+SOC single point with band energies (17 atoms, 49 k-points, with a search for the band edges over many further k-points): 11 s on 16 vCPUs (AMD EPYC).", "Together these used 4.8 vCPU-minutes.", "Of these, the runs added for a study of the band edges with spin–orbit coupling (methods run: r²SCAN+SOC) used 2.9 vCPU-minutes.", "A calculation may also rest on runs that weren't added for it."]}}